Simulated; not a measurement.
{"formula": "YFeGe2O7", "space_group": "C2/m", "property": "refractive index and optical absorption", "method": {"name": "r²SCAN+U by independent particles, moved to HSE06's gap, without excitons, local fields, phonons or spin–orbit coupling", "program": "dft", "known_error": "We have no test on magnets, and in our tests on 54 other crystals with direct gaps over 1.2 eV, it missed the refractive index measured below the gap by 3% on average."}, "notes": ["In a magnet one shift for all transitions is crude, and those within an ion's own shell, which colour many such crystals, are missing.", "The onsets share the error of HSE06's gap. In our tests on 44 magnetic insulators of 3d metals, HSE06 missed the measured gap, mostly an edge of absorption, by 0.7 eV on average, and was usually too wide.", "The remaining notes are on the crystal's structure and ground state.", "In our tests on oxides, the gap in r²SCAN with a U missed measured ones by 0.5 eV on average, and was about as often too wide as too narrow.", "r²SCAN+U can choose the wrong magnetic order, or give one to a crystal that really has none."], "values": {"refractive_index_at_long_wavelengths": 1.88, "electronic_permittivity": 3.53, "refractive_index_at_589_nm": 1.92, "refractive_index_at_589_nm_by_polarisation": {"at 56° from c": 1.89, "along b": 1.91, "at 28° from a": 1.95}, "birefringence_at_long_wavelengths": 0.05, "birefringence_at_589_nm": 0.057, "abbe_number": 31, "onset_of_direct_absorption_at_1_per_μm_eV": 4.21, "onset_above_band_gap_eV": 0.04, "onset_of_direct_absorption_at_10_per_μm_eV": 4.4, "direct_absorption_at_589_nm_per_μm": 0, "efficiency_of_an_ideal_solar_cell_0.5_μm_thick_by_direct_absorption_percent": 0.0}, "structure": {"cell": {"a": 10.771, "b": 8.51, "c": 6.712, "beta": 117.62}, "sites": [["Y", "4g", 0, 0.2113, 0], ["Fe", "4h", 0, 0.3034, 0.5], ["Ge", "4i", 0.2208, 0, 0.5158], ["Ge", "4i", 0.3004, 0, 0.0705], ["O", "4i", 0.1302, 0, 0.0296], ["O", "4i", 0.3163, 0, 0.814], ["O", "4i", 0.3674, 0, 0.4641], ["O", "8j", 0.1121, 0.3218, 0.8298], ["O", "8j", 0.1123, 0.1651, 0.4034]], "relaxed_in": "r²SCAN+U (U = 2.5 eV on Fe)", "starting_structure": "a calculated one from the Materials Project"}, "ground_state": {"method": "r²SCAN+U", "program": "dft", "energy_above_hull_meV_per_atom": 24, "magnetic_order": "antiferromagnetic"}, "notes_on_the_results": {"notes": ["Every transition is moved up by 1.12 eV, which makes the least direct gap 4.20 eV, as in HSE06. The band gap in HSE06 is 4.17 eV, and without phonons nothing is absorbed between the two.", "The transition across r²SCAN+U's least direct gap is weak: its Kane energy 2|p|²/m is 0.02 eV, as a mean over polarisations. That is summed over the 2 transitions within about 0.03 eV of the lowest. The first transition at that point whose mean Kane energy is 1 eV or more lies 2.57 eV higher.", "The polarisations' onsets lie close together: their spread, from where one reaches 1 per μm to where all do, is 0.04 eV.", "Up to 11 eV, the mean ε₂, smoothed by 0.1 eV, has peaks of 1.9 at 6.1 eV, 3.2 at 8.8 eV and 3.2 at 9.6 eV."]}, "run_times": {"this_property": ["HSE06 single point with band energies (44 atoms, 15 k-points, bands at 6 k-points, spin-polarised): 86 s on 32 vCPUs (Intel Xeon).", "r²SCAN+U single point with independent-particle optics (44 atoms, 72 k-points, 356 bands, k·p interpolation between the k-points, spin-polarised): 4.5 min on 16 vCPUs (Intel Xeon).", "r²SCAN+U single point with independent-particle optics (44 atoms, 72 k-points, 1 k-point for the optics, 106 empty bands, spin-polarised): 45 s on 16 vCPUs (AMD EPYC).", "Together these used 2.2 vCPU-hours."]}}